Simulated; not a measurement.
{"formula": "Hf2PtN", "space_group": "Cmcm", "property": "electric field gradients and quadrupole couplings", "method": {"name": "r²SCAN", "program": "dft", "known_error": "In our tests on 74 crystals, 83 quadrupole couplings of various elements lay typically 10% from the measured ones, and within 25% four times in five, though small ones can be far off."}, "notes": ["The gradients are for atoms at rest. Vzz is the tensor's principal value of largest size. A coupling is the size of eQVzz/h, for the isotope's tabulated quadrupole moment Q (Stone, IAEA, INDC(NDS)-0833, 2021). A site's number counts its element's sites in the structure's order.", "Spin–orbit coupling is left out, which can move the gradients at and beside Hf and Pt. In our tests it moved some heavy elements' by next to nothing, and Bi's in Bi₂Se₃ by over half."], "caution": "Some of these results are doubtful; see the notes after them.", "structure": {"cell": {"a": 3.171, "b": 16.767, "c": 4.504}, "sites": [["Hf", "4c", 0, 0.1003, 0.25], ["Hf", "4c", 0, 0.2912, 0.25], ["Pt", "4c", 0, 0.4533, 0.25], ["N", "4c", 0, 0.6984, 0.25]], "relaxed_in": "r²SCAN", "starting_structure": "a calculated one from the Alexandria database"}, "values": {"sites": {"Hf1": {"Vzz_1e21_V_per_m2": 1.98, "asymmetry": 0.9, "isotope": "177Hf", "quadrupole_coupling_size_MHz": 161, "highest_NQR_line_MHz": 31.6}, "Hf2": {"Vzz_1e21_V_per_m2": 9.24, "asymmetry": 0.68, "isotope": "177Hf", "quadrupole_coupling_size_MHz": 753, "highest_NQR_line_MHz": 153}, "Pt": {"Vzz_1e21_V_per_m2": null}, "N": {"Vzz_1e21_V_per_m2": 0.66, "asymmetry": 0.05, "Vzz_axis": "along a", "isotope": "14N", "quadrupole_coupling_size_MHz": 0.328, "highest_NQR_line_MHz": 0.25}}}, "ground_state": {"method": "r²SCAN", "program": "dft", "energy_above_hull_meV_per_atom": 118, "magnetic_order": "none"}, "notes_on_the_results": {"notes": ["In 10²¹ V/m², Vzz comes out as +19.9 (asymmetry 0.33) at Pt. That isn't given as a value, since it's what is left of large parts that cancel, on which our codes have disagreed.", "By Löwdin's projections, N's p orbital along the axis of Vzz holds 1.39 electrons, and the two across it 1.41 each on average. These counts move charge from anions to cations, so they compare only between sites with like neighbours, and to about 0.03 electron. In our tests an imbalance of under 0.2 electron followed the gradient poorly.", "At Hf1 and Hf2, a coarser mesh of k-points may change the gradient by up to a quarter, or by 0.04 × 10²¹ V/m² where it is small.", "Where the asymmetry is near 1, Vzz's sign and axis say little."]}, "run_times": {"this_property": ["r²SCAN single point with electric field gradients, 2 runs (8 atoms): 16 s (1,620 k-points) and 41 s (3,240 k-points) on 16 vCPUs (Intel Xeon).", "r²SCAN single point (8 atoms, 972 k-points): 81 s on 4 vCPUs (Intel Xeon).", "Together these used 21 vCPU-minutes."]}}